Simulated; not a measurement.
{"formula": "K5Tl3O", "space_group": "Cmcm", "property": "refractive index and optical absorption", "method": {"name": "r²SCAN by independent particles, moved to HSE06's gap, without excitons, local fields, phonons or spin–orbit coupling", "program": "dft", "known_error": "In our tests on 54 crystals with direct gaps over 1.2 eV, it missed the refractive index measured below the gap by 3% on average, while Abbe numbers were about a quarter too high, and absorption near the edge was often only half the measured."}, "notes": ["If p, d or f levels of Tl form a band edge, spin–orbit coupling mixes them, which can brighten a weak or forbidden transition, though not one that parity forbids, and can shrink the spread between polarisations.", "Coordinates of k are in the reciprocal axes of the conventional cell.", "The remaining notes are on the crystal's structure and ground state.", "The ground state's band edges weren't searched for again with spin–orbit coupling, so its gap with that may be too wide. The ground state's two gaps alone don't show whether spin–orbit coupling has inverted the bands."], "caution": "Some of these results are doubtful; see the notes after them.", "values": {"refractive_index_at_long_wavelengths": 3.87, "electronic_permittivity": 15.0, "refractive_index_at_589_nm": 2.67, "refractive_index_at_589_nm_by_polarisation": {"along a": 3.48, "along b": 2.18, "along c": 2.78}, "birefringence_at_long_wavelengths": 1.005, "birefringence_at_589_nm": 1.3, "abbe_number": null, "onset_of_direct_absorption_at_1_per_μm_eV": 0.71, "onset_above_band_gap_eV": 0.4, "onset_of_direct_absorption_at_10_per_μm_eV": 1.06, "direct_absorption_at_589_nm_per_μm": 66, "efficiency_of_an_ideal_solar_cell_0.5_μm_thick_by_direct_absorption_percent": 4.5}, "structure": {"cell": {"a": 8.339, "b": 32.908, "c": 8.823}, "sites": [["K", "8f", 0, 0.0499, 0.0344], ["K", "8f", 0, 0.1803, 0.0337], ["K", "8g", 0.2004, 0.4933, 0.25], ["K", "8g", 0.2222, 0.7669, 0.25], ["K", "8g", 0.2542, 0.8714, 0.25], ["Tl", "8f", 0, 0.3157, 0.5579], ["Tl", "8f", 0, 0.4231, 0.539], ["Tl", "8g", 0.2131, 0.6258, 0.25], ["O", "4c", 0, 0.8241, 0.25], ["O", "4c", 0, 0.9895, 0.25]], "relaxed_in": "r²SCAN", "starting_structure": "a measured one from the Crystallography Open Database"}, "ground_state": {"method": "r²SCAN", "program": "dft", "energy_above_hull_meV_per_atom": 0, "magnetic_order": "none"}, "notes_on_the_results": {"notes": ["Every transition is moved up by 0.09 eV, which makes the least direct gap 0.41 eV, as in HSE06. The band gap in HSE06 is 0.31 eV, and without phonons nothing is absorbed between the two.", "The transition across r²SCAN's least direct gap, at a point near k = (0.44, 1, 0), is weak: its Kane energy 2|p|²/m is 0.01 eV, as a mean over polarisations (0.00 along a, 0.00 along b and 0.03 along c). The first transition at that point whose mean Kane energy is 1 eV or more lies 0.69 eV higher.", "Direct absorption that is under 1 per μm, but can still matter in a thick piece, begins at the least direct gap of 0.41 eV.", "Some polarisation reaches 1 per μm at 0.69 eV, and at 0.86 eV all of them do, a spread of 0.17 eV. By axis, it is first reached at 0.86 eV along a, 0.69 eV along b and 0.75 eV along c.", "Up to 7 eV, the mean ε₂, smoothed by 0.1 eV, has peaks of 20 at 1.3 eV and 2.2 at 6.0 eV.", "Light of 589 nm lies above the direct gap, so the index there is the real part of a complex one, which we haven't tested and which can change fast with the wavelength. The mean index doesn't rise from 656 nm to 486, where it is 3.07 and 1.66, so it has no Abbe number.", "Sunlight (AM1.5G) offers 68.9 mA/cm² above the band gap of 0.31 eV, of which a film 500 nm thick on a mirror, with no reflection at its front, absorbs 60.2 by direct transitions. With only the radiative loss of a perfect absorber with that gap, a film's efficiency would be 4.5%.", "Spin–orbit coupling, which is left out, widens the least direct gap by 0.13 eV, and may move the onsets by as much.", "Spin–orbit coupling may invert these bands, which would make this spectrum's edge false.", "The onsets share the error of HSE06's gap. In our tests on 27 semiconductors to which it gave under 1 eV, HSE06 missed the measured gap by 0.2 eV on average.", "The remaining notes are on the crystal's structure and ground state.", "In r²SCAN, a gap as narrow as this crystal's is often half the real one, or less."]}, "run_times": {"this_property": ["HSE06 single point with band energies (36 atoms, 6 k-points, bands at 7 k-points): 44 s on 32 vCPUs (AMD EPYC).", "HSE06 single point with band energies, 2 runs (36 atoms, 6 k-points): 2.0 min (bands at 14 k-points) and 2.9 min (bands at 13 k-points) on 32 vCPUs.", "r²SCAN single point with independent-particle optics (36 atoms, 36 k-points, 387 bands, k·p interpolation between the k-points): 2.2 min on 16 vCPUs (AMD EPYC).", "r²SCAN single point with independent-particle optics (36 atoms, 36 k-points, 1 k-point for the optics, 48 empty bands): 39 s on 16 vCPUs (AMD EPYC).", "Together these used 3.8 vCPU-hours."]}}